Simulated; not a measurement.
{"formula": "Cu2MgSiSe4", "space_group": "Pmn2_1", "property": "doping limits", "method": {"name": "r²SCAN supercells of the charged native defects, at one k-point, corrected for their size, and set against HSE06's band edges, with the energies of some that come near setting a limit from a larger supercell of 160 atoms", "program": "VASP 6.6.1, with our DFT code for the band edges and the permittivity, and pydefect 0.10.1 for the correction", "known_error": "Where two crystals' limits differed by 0.75 eV or more, the one with the lower value had reached the higher measured carrier density in 26 of 26 p-type pairs, mostly against three oxides, and 36 of 47 n-type ones, and in wide gaps the limits can be too hopeful by 0.7 eV or more."}, "notes": ["The limits are from vacancies of Cu, Mg, Si and Se; the vacancy of a whole SiSe₄ ion; interstitial Cu, Mg, Si and Se; the antisites Se on Cu, Se on Mg, Se on Si, Cu on Se, Mg on Se, Mg on Cu, Si on Cu, Si on Mg, Cu on Mg, Cu on Si, Mg on Si and Si on Se. Net charges are in brackets, with any spin. With its electrons paired, each is taken at its usual charges, or, if it has none, at growing charges of both signs, up to one that is too great for it, and beyond 4 only as far as its ions' full charges lead. Unpaired electrons are tried where one of those states has a level for them. A listed state needn't be the defect's stable one anywhere in the gap, and at a high charge may include carriers that the host traps beside it. No molecular ion was calculated as an interstitial. The supercell has 64 atoms, and its images lie 12.3 Å apart. There, at one mean-value k-point, away from Γ, VASP relaxed 167 defect structures with PBEsol, and then, with r²SCAN, each defect's best at each charge that it held. A relaxation stops, often at its first step in the second functional, once it is predicted to gain under 4 meV more in the first or 8 meV in the second, and that gain is counted. One that runs out of steps may have up to 50 meV left. The size correction (after Kumagai and Oba) uses a static permittivity of 8.8 to 9.3 by axis.", "A limit is the Fermi level at which the first of these native defects costs nothing, and says nothing of whether a dopant dissolves or is shallow.", "The remaining notes are on the crystal's structure and ground state.", "r²SCAN puts Cu's and Ag's filled d levels too high, so such a compound's gap is typically 0.6 to 1.1 eV too narrow, and can close."], "structure": {"cell": {"a": 7.955, "b": 6.782, "c": 6.514}, "sites": [["Cu", "4b", 0.2474, 0.177, 0], ["Mg", "2a", 0, 0.3461, 0.4889], ["Si", "2a", 0, 0.6764, 0.9913], ["Se", "2a", 0, 0.3533, 0.8868], ["Se", "2a", 0, 0.6967, 0.344], ["Se", "4b", 0.2315, 0.8409, 0.8678]], "relaxed_in": "r²SCAN", "starting_structure": "a measured one from the Crystallography Open Database"}, "values": {"host_band_gap_eV": 2.1, "p_type_limit_above_valence_band_eV": 0.09, "n_type_limit_below_conduction_band_eV": 1.26, "growth_for_these_limits": "the best for each doping"}, "ground_state": {"method": "r²SCAN", "program": "our DFT code", "energy_above_hull_meV_per_atom": 14, "magnetic_order": "none"}, "notes_on_the_results": {"notes": ["Aligned by the mean electrostatic potential, HSE06's valence-band top lies 0.65 eV below r²SCAN's, and its conduction-band bottom 0.11 eV above r²SCAN's, whose gap is 1.34 eV with the supercell's settings. The chemical potentials are bounded by the crystal's competing phases, calculated in our DFT code with r²SCAN at 0 K. Any lower form of its own formula is ignored. These energies put the crystal 14 meV per atom above its competing phases of other formulas, which is within the functional's error, so it is taken as level with them, which narrows the chemical potentials' range or fixes them.", "With r²SCAN, VASP also relaxed the defects that come within 0.2 eV of setting a limit in a larger supercell, of 160 atoms whose images lie 15.9 Å apart, and corrected them likewise. That changed their energies by 0.00 eV for Mg on Cu (+), −0.02 eV for Cu on Mg (−) and 0.00 eV for the Cu vacancy (−). The results include those changes, while the structures and the other defects' energies are the first cell's. The first cell alone gave a p-type limit of 0.09 eV and an n-type limit of 1.24 eV. In our tests, doubling the cell once more moved such defects' pinning levels by 0.03 eV on average, either way, and by 0.16 at most.", "p-type limit: 0.09 eV, counted from the valence-band top into the gap. With the Fermi level there, Mg on Cu (+) costs nothing. By HSE06's edges that is too near the edge to tell whether p-type doping is hindered. This is with chemical potentials, counted from the elements at 0 K, of 0.00 eV for Cu, −2.36 eV for Mg, −0.53 eV for Si and −0.59 eV for Se, in equilibrium with elemental Cu, solid Cu₃SiSe₄ from OQMD, solid Mg₂SiSe₄ from the Materials Project and solid MgSe from the Materials Project. The limit depends on how stable solid Cu₃SiSe₄ really is, for which only a predicted structure was used.", "In that growth, with the Fermi level at the valence-band top, the formation energies, in the order in which the donors would pin it, are −0.09 eV for Mg on Cu (+), 0.70 eV for Si on Mg (2+), 0.51 eV for interstitial Cu (+), 1.72 eV for Si on Cu (3+), 1.18 eV for interstitial Mg (2+), 1.93 eV for Si on Cu (2+, spin 1/2), 4.13 eV for the SiSe₄ vacancy (4+), 2.14 eV for interstitial Si (2+), 1.28 eV for Si on Mg (+, spin 1/2), 2.94 eV for the Se vacancy (2+), 3.14 eV for Mg on Se (2+), 1.95 eV for Cu on Se (+), 2.16 eV for the Se vacancy (+, spin 1/2), 2.25 eV for Se on Cu (+), 2.58 eV for interstitial Mg (+, spin 1/2), 3.14 eV for interstitial Si (+, spin 1/2) and 4.31 eV for Mg on Se (+, spin 1/2). Where a defect costs more at a greater charge, by these energies it never takes that charge with the Fermi level in the gap. Mg on Cu (+) has 4 Se at 2.53 to 2.55 Å, where Cu had 4 Se at 2.40 to 2.44 Å.", "n-type limit: 1.26 eV, counted from the conduction-band bottom into the gap. With the Fermi level there, Cu on Mg (−) costs nothing. This is with chemical potentials, counted from the elements at 0 K, of 0.00 eV for Cu, −2.36 eV for Mg, −0.40 eV for Si and −0.62 eV for Se, in equilibrium with elemental Cu, solid Cu₃SiSe₄ from OQMD, solid Mg₂SiSe₄ from the Materials Project and solid Cu₄Si from our own calculations. The limit depends on how stable solid Cu₃SiSe₄ really is, for which only a predicted structure was used.", "In that growth, with the Fermi level at the conduction-band bottom, the formation energies, in the order in which the acceptors would pin it, are −1.26 eV for Cu on Mg (−), −1.07 eV for the Cu vacancy (−), −1.68 eV for the Mg vacancy (2−), −0.84 eV for Mg on Si (2−), −0.48 eV for Cu on Si (2−, spin 1/2), −0.46 eV for Cu on Si (3−), 0.64 eV for the Si vacancy (3−, spin 1/2), 0.90 eV for the Si vacancy (4−), 0.49 eV for Se on Mg (2−), 0.92 eV for Se on Mg (3−, spin 1/2), 1.39 eV for Se on Mg (4−), 1.47 eV for Si on Se (2−), 1.49 eV for interstitial Se (2−), 0.75 eV for Mg on Si (−, spin 1/2), 2.33 eV for interstitial Se (3−, spin 1/2), 1.71 eV for the Se vacancy (2−), 2.57 eV for Cu on Se (3−), 1.24 eV for Se on Mg (−, spin 1/2), 5.39 eV for Mg on Se (4−), 2.89 eV for Cu on Se (2−, spin 1/2), 1.87 eV for Si on Se (−, spin 1/2), 1.90 eV for the Se vacancy (−, spin 1/2), 2.00 eV for Cu on Se (−), 4.39 eV for Mg on Se (2−), 2.21 eV for interstitial Se (−, spin 1/2) and 5.03 eV for Mg on Se (−, spin 1/2). Where a defect costs more at a greater charge, by these energies it never takes that charge with the Fermi level in the gap. Cu on Mg (−) has 4 Se at 2.42 to 2.48 Å, where Mg had 4 Se at 2.56 to 2.61 Å.", "Interstitial Si (4+), interstitial Si (3+), Se on Cu (3+), Se on Cu (2+), Se on Mg (2+), Se on Mg (+), Se on Si (2+), Se on Si (+), Cu on Se (3+), Cu on Se (2+), Mg on Se (4+), Mg on Se (3+) and the Mg vacancy (−) are left out, since each doesn't hold that charge here, and takes electrons from the valence band or from distant atoms. Mg on Se (3−) is left out, since it doesn't hold that charge here, and gives electrons to the conduction band or to distant atoms. Whether a defect holds a charge was tested only in PBEsol or r²SCAN, so a state that is left out might be held with the Fermi level between r²SCAN's band edge and HSE06's. The p-type limit lies beyond r²SCAN's own band edge, so such a state could pin the Fermi level sooner. A hole or an electron in a wide orbital that is made of a band's own states is taken to move with that band's edge from r²SCAN to HSE06. The formation energies above include that change, which is 1.30 eV for the Se vacancy (2+) and 0.65 eV for Mg on Si (−, spin 1/2)."]}, "run_times": {"this_property": ["Our DFT code, r²SCAN single point (16 atoms, 36 k-points): 23 s on 4 vCPUs (AMD EPYC).", "Our DFT code, HSE06 single point with band energies (16 atoms, 54 k-points, bands at 5 k-points): 5.0 min on 16 vCPUs (AMD EPYC).", "Our DFT code, r²SCAN single point with band energies (16 atoms, 54 k-points, bands at 4 k-points): 20 s on 4 vCPUs (AMD EPYC).", "Our DFT code, r²SCAN DFPT Γ-point phonons, permittivity and Born charges with their ground state (16 atoms, 72 k-points, further k-points of its own for the field's response): 10 min on 4 vCPUs (Intel Xeon 6975P-C).", "pydefect, finite-size charge corrections, 213 runs: 2 to 5 s each on 4 vCPUs, summing to 10 min.", "Its runs, timed or not, include those on the perfect crystal, and any on an element, but not those behind its hull of competing phases."]}}